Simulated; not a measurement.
{"formula": "Ba8Sr6Ni", "space_group": "R-3", "property": "relaxed structure and formation energy", "method": {"name": "r²SCAN", "program": "dft", "known_error": "On alloys and other crystals with few anions or none in our tests, it missed measured formation enthalpies by 0.05 eV per atom and volumes by 1.5% on average. Its competing phases and elements may have used any of our builds. Put on one zero, their energies agreed within 0.13 meV per atom in nine of ten, but about one magnetic run in fifty ended in another state."}, "notes": ["A learned potential took the relaxation's first steps, and DFT finished it. No distortion of lower symmetry was looked for, except any that an order of spins or orbitals brings, so the crystal may be unstable against one.", "The hull is built from a list of measured and predicted phases of these elements, in the same method. Most of those were relaxed by a learned potential and then loosely by DFT, which in a few left the potential's cell as it was.", "In our tests the cohesive energies of 22 transition metals missed by 0.4 eV per atom on average, and a compound carries its elements' errors in proportion.", "The states at the Fermi level are averaged over about 0.1 eV.", "A label such as Ba1 counts that element's sites, in the structure's order.", "Our list of phases has no other structure of this formula, so none was compared.", "r²SCAN can give a metal moments that are too large, or that the real one lacks, and can choose the wrong order."], "caution": "Some of these results are doubtful; see the notes after them.", "values": {"formation_energy_eV_per_atom": -0.003, "energy_above_hull_meV_per_atom": 18, "cohesive_energy_eV_per_atom": 2.12, "band_gap_eV": 0.0, "states_at_fermi_level_per_eV_per_atom": 0.84, "unenhanced_sommerfeld_coefficient_mJ_per_K2_per_mol_of_atoms": 1.98, "density_g_per_cm3": 3.16, "volume_Å3_per_atom": 58.96, "magnetic_order": "ferromagnetic", "kind_of_order_is_decided_in_this_method": false, "net_moment_μB_per_formula_unit": 1.38, "dimensions_of_bonding": 3, "is_polar": false, "nearest_neighbours_Å": {"Ba–Ni": 3.08, "Sr–Sr": 4.36, "Ba–Sr": 4.42}, "neighbours": {"Ba1": "6 Sr (3 at 4.42 and 3 at 4.47 Å) and 6 Ba (3 at 4.52 and 3 at 4.57 Å) [cuboctahedron]", "Ba2": "1 Ni at 3.08 Å, 7 Ba at 4.35 to 4.60 Å and 5 Sr at 4.43 to 4.58 Å", "Sr": "5 Sr (2 at 4.36, 2 at 4.38 and 1 at 4.52 Å) and 7 Ba at 4.42 to 4.58 Å [cuboctahedron]", "Ni": "6 Ba at 3.08 Å [octahedron]"}, "lowest_mixture_of_other_formulas": [{"formula": "Ba13Sr2", "space_group": "P-1", "share_of_atoms": 0.597, "formation_energy_eV_per_atom": -0.022, "structure_is_from": "Alexandria"}, {"formula": "BaSr17", "space_group": "C2/m", "share_of_atoms": 0.292, "formation_energy_eV_per_atom": -0.006, "structure_is_by_analogy": true}, {"formula": "Sr2Ni3", "space_group": "P-3m1", "share_of_atoms": 0.111, "formation_energy_eV_per_atom": -0.048, "structure_is_from": "OQMD"}], "energy_above_that_mixture_meV_per_atom": 18}, "structure": {"cell": {"a": 11.805, "c": 21.983}, "sites": [["Ba", "6c", 0, 0, 0.2545], ["Ba", "18f", 0.0461, 0.2321, 0.9189], ["Sr", "18f", 0.0548, 0.2363, 0.4192], ["Ni", "3a", 0, 0, 0]], "relaxed_in": "r²SCAN", "before_relaxation": {"source": "a guess, made by putting other elements into another crystal's structure, and relaxing or resizing it with learned potentials", "space_group": "R-3", "cell": {"a": 11.68, "c": 21.646}, "sites": [["Ba", "6c", 0, 0, 0.2537], ["Ba", "18f", 0.052, 0.2335, 0.9177], ["Sr", "18f", 0.0538, 0.2333, 0.4176], ["Ni", "3a", 0, 0, 0]]}}, "notes_on_the_results": {"notes": ["A rougher run with slight opposed spins ended close enough in energy to parallel spins that those may not be the lowest, so the kind of order isn't decided.", "The formation energy is relative to bcc Ba, fcc Sr (ferromagnetic in r²SCAN, unlike the real metal; the moments lower that metal by about 8 meV per Sr atom) and ferromagnetic fcc Ni.", "The relaxed crystal is itself among the listed phases, one built by analogy with a form of Ba₈Sr₆Pt."]}, "run_times": {"relaxation_and_ground_state": ["The learned potential PET-OMat, first guess at the structure, which DFT may not use (15 atoms): 10 s on 4 vCPUs (AMD EPYC).", "r²SCAN single point, 8 runs: from 9 s (15 atoms, 4×4×4 k-mesh, light settings) to 6.4 min (30 atoms, 32 k-points, spin-polarised, light settings) on 16 vCPUs (AMD EPYC), summing to 13 min.", "r²SCAN relaxation, 6 runs (15 atoms): from 10 s (5×5×5 k-mesh, 2 steps) to 84 s (50 k-points, spin-polarised, 2 steps) on 16 vCPUs, summing to 5.4 min.", "r²SCAN single point with band energies (15 atoms, 5×5×5 k-mesh, bands at 70 k-points, spin-polarised): 1.9 min on 16 vCPUs (AMD EPYC).", "Together these used 5.4 vCPU-hours."]}}